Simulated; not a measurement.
{"formula": "Hf2CoCu", "space_group": "P4/mmm", "property": "magnetic moments under pressure", "method": {"name": "r²SCAN, from cells of slightly less and more volume with the shape and atoms relaxed, at 0 K", "program": "dft", "known_error": "In our tests of r²SCAN on three strongly magnetic metals, the net moment's fall with pressure was within 12% of the measured one in two of them, but three times too small in YFe₂, and in 29 crystals whose d ln m/d ln V was 1 or more, another meta-GGA found no magnetic order in half, and typically differed by a factor of two in the rest."}, "notes": ["The values leave out spin–orbit coupling.", "The remaining notes are on the crystal's structure and ground state.", "r²SCAN puts the magnetic metals Cr, Fe and Co too low in energy beside many of their compounds, so one that has been made can seem unstable, most of all where that element is among its competing phases.", "r²SCAN can give a metal moments that are too large, or that the real one lacks, and can choose the wrong order."], "structure": {"cell": {"a": 3.187, "c": 6.436}, "sites": [["Hf", "2g", 0, 0, 0.2451], ["Co", "1c", 0.5, 0.5, 0], ["Cu", "1d", 0.5, 0.5, 0.5]], "relaxed_in": "r²SCAN", "starting_structure": "a calculated one from the Alexandria database"}, "values": {"log_moment_slope_with_log_volume": 1.82, "hydrostatic_bulk_modulus_GPa": 142}, "ground_state": {"method": "r²SCAN", "program": "dft", "energy_above_hull_meV_per_atom": 49, "magnetic_order": "ferromagnetic"}, "notes_on_the_results": {"notes": ["With 2% less and more volume (steps of 0.02 in ln V), and the shape and atoms relaxed, in the same magnetic order, the pressure changes by +2.95 and −2.74 GPa, which is a bulk modulus of 142 GPa. Each 1% of volume changes a by 0.36% and c by 0.29%.", "The integral of the spin density's size, which is 0.64 μB per atom, changes by −3.83% when squeezed and by +3.43% when stretched, so d ln m/d ln V is 1.82. The net moment changes by +0.018 and −0.012 μB per formula unit."]}, "run_times": {"this_property": ["r²SCAN relaxation in a fixed cell, 5 runs (4 atoms, 3,150 k-points, spin-polarised): from 12 s to 32 s (both of those: 3 steps) on 16 vCPUs, summing to 1.8 min."]}}